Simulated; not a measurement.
{"formula": "La3Pd4Ag2", "space_group": "C2/m", "property": "optical response and colour of a metal", "method": {"name": "r²SCAN", "program": "dft", "known_error": "In our tests on 21 metals, its reflectance near 633 nm missed the measured one by 4 percentage points in the median, but by 19 to 28 in copper, TiN and AuAl₂, and in an earlier test by 38 in VN."}, "notes": ["The spectrum is that of independent particles, without local fields or spin–orbit coupling. The free electrons' damping isn't calculated, but taken as 0.1 eV. The transitions between bands are smeared by 0.1 eV, and their lifetimes, which would smooth peaks and dips, are left out.", "A reflectance is a flat surface's at normal incidence, and the colour is that of its mirror reflection in daylight. They and ε are means over polarisations. The film is free-standing and has that mean ε, and the sunlight is AM1.5G. The sphere is far smaller than the wavelength, and a value for a range is a mean over photon energy.", "r²SCAN puts the filled d bands of Ag too high, so any transitions from them begin too low, in a true metal by some tenths of an eV. r²SCAN misplaces the f levels of La, so the transitions from or to them are unreliable.", "The lowest plasmon is taken as the first energy at which ε₁ rises through zero with an ε₂ under 2, or under 5 if that zero is sharp. The strongest peak of energy loss can lie far higher. Over 8 eV ε₁ often grazes zero, so the plasmon can be many eV wide, and another zero could have counted. Its energy hasn't been tested against measurement."], "values": {"unscreened_plasma_energy_of_free_electrons_eV": 3.13, "least_unscreened_plasma_energy_over_polarisations_eV": 2.63, "polarisation_of_plasmon_and_onset": "in the direction in which the crystal conducts best", "lowest_plasmon_eV": 10.18, "interband_onset_eV": null, "reflectance_percent": {"450 nm": 46, "550 nm": 45, "633 nm": 48, "650 nm": 49}, "permittivity_at_633_nm": {"ε1": 0.5, "ε2": 14}, "interband_ε2": {"0.5 eV": 58, "0.75 eV": 36, "1 eV": 29, "1.25 eV": 23, "1.5 eV": 19, "2 eV": 14, "3 eV": 13, "5 eV": 5.9}, "colour_CIELAB": {"L*": 73, "a*": 2, "b*": 0, "C*": 2}, "sunlight_absorbed_by_an_opaque_piece_percent": 46, "daylight_through_a_10_nm_film_percent": 32, "width_of_hyperbolic_range_eV": 0.0, "absorption_of_a_small_sphere_in_water_um2_per_um3": {"400 to 700 nm": 17, "700 to 1350 nm": 6.7}, "mean_interband_ε2_from_800_to_2500_nm": 31}, "structure": {"cell": {"a": 11.788, "b": 4.344, "c": 8.97, "beta": 115.9}, "sites": [["La", "2a", 0, 0, 0], ["La", "4i", 0.3627, 0, 0.3037], ["Pd", "4i", 0.0653, 0, 0.4065], ["Pd", "4i", 0.2926, 0, 0.9422], ["Ag", "4i", 0.3278, 0, 0.6591]], "relaxed_in": "r²SCAN", "starting_structure": "a calculated one from the Alexandria database"}, "ground_state": {"method": "r²SCAN", "program": "dft", "energy_above_hull_meV_per_atom": 53, "magnetic_order": "none"}, "notes_on_the_results": {"notes": ["The free electrons' plasma energy is 3.13 eV (3.5 along b, 3.2 at 25° from a and 2.6 at 51° from c). The plasmon is given for light polarised in the direction in which the crystal conducts best. That polarisation's ε₁ first rises through zero at 1.96 eV, but with an ε₂ of 16 that is too damped to count as a plasmon. The lowest zero that is sharp, or has little loss, is the plasmon at 10.18 eV.", "For light polarised in the direction in which the crystal conducts best, the ε₂ of the transitions between bands is already over 1 at 0.3 eV, the lowest energy that is looked at, so no onset is given. A clear window, in which it stays under 1 just above the plasmon, is looked for only where the plasmon lies under 5 eV.", "At 633 nm, by axis, ε is −0.91 + 12i at 26° from c, 0.01 + 16i along b and 2.4 + 16i at 52° from a. Depending on the polarisation, the reflectance runs from 46 to 50%, a contrast of 3 points by the unrounded values.", "The absorption of a small sphere of it in water has no strong, clear peak between 0.5 and 5 eV, but rises to 84 μm² per μm³ by 5 eV. The sphere's plasmon needs ε₁ near −3.5 and a small ε₂.", "From 0.78 eV to 2.06 eV, ε₁ is negative for one polarisation and positive for another, and that is the widest of several such stretches. But to count as hyperbolic it has to be larger in size than ε₂ in both, and no such range is 0.05 eV wide. Within that stretch it comes nearest at 1.48 eV, where ε is −5.3 + 17i at 24° from c and 4.6 + 20i at 50° from a."]}, "run_times": {"this_property": ["r²SCAN single point with independent-particle optics (9 atoms, 288 k-points, 188 bands, k·p interpolation between the k-points): 4.9 min on 4 vCPUs (AMD EPYC)."]}}